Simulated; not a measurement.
{"formula": "LaGaF6", "space_group": "Fm-3m", "property": "Bader charges", "method": {"name": "r²SCAN, with Bader's analysis of the density", "program": "our DFT code", "known_error": "In our tests on over 100 crystals, our DFT code's and VASP's mean charges of an element differed by 0.01 e in the median, and by about 0.3 e at most, in perchlorates, where our DFT code's match a calculation with all the electrons."}, "notes": ["A Bader charge is not an oxidation state: in a salt it's usually smaller, and in an alloy it also counts how the atoms share the space.", "Our own script averages the atoms' charges, and gives any maximum of the density on a bond between two like atoms of a non-metal or metalloid to those atoms.", "The remaining notes are on the crystal's structure and ground state.", "The gap of a halide in r²SCAN is typically 25 to 35% too narrow, by our tests."], "structure": {"cell": {"a": 8.439}, "sites": [["La", "4a", 0, 0, 0], ["Ga", "4b", 0.5, 0.5, 0.5], ["F", "24e", 0.2761, 0, 0]], "relaxed_in": "r²SCAN", "starting_structure": "a calculated one from the Alexandria database"}, "values": {"mean_charges_e": {"La": 2.42, "Ga": 2.23, "F": -0.78}, "mean_basin_volumes_Å3": {"La": 19.7, "Ga": 6.4, "F": 16.9}}, "ground_state": {"method": "r²SCAN", "program": "our DFT code", "energy_above_hull_meV_per_atom": 82, "magnetic_order": "none"}, "notes_on_the_results": {"notes": ["The basins leave out 15% of the cell, where the density is under 0.001 electrons per bohr³."]}, "run_times": {"this_property": ["Our DFT code, r²SCAN single point with Bader charges (8 atoms, 7×7×7 k-mesh): 5 s on 4 vCPUs (AMD EPYC)."]}}